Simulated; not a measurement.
{"material": "amorphous SiO₂/largely crystalline HfO₂ with an oxide layer of 75% Yb and 25% Ba", "family": "dipole layers between amorphous silica and largely crystalline hafnia", "design": {"dopant": "Ba", "codopant": "Yb", "share": 75}, "added_cations_1e14_per_cm2": {"Ba": 1.81, "Yb": 5.44}, "method": "Learned potentials made this structure. NEP89 quenched the two films, and PET-MAD relaxed them, and then, with every mass set to 25 u, melted the middle of the stack at 5000 K, held it at 3200 K for 4.5 ps, cooled it to 1400 K in 9 ps and then to 100 K, and relaxed it. r²SCAN in VASP at 420 eV (PAW, Γ point, dipole correction) then relaxed it for up to 12 steps, towards 0.12 eV/Å. Atoms tagged 0 stayed where the potentials put them, and those tagged 2 moved as one body. A threshold shift is the vacuum step of a blank, which is the same stack with a layer of HfO₂, less this stack's. The learned potential is poor for open 4f shells, so it melted Lu in place of Yb, and only the DFT relaxation tells the two apart. There Yb is trivalent, with its 4f electrons held in the core, so their levels are left out of the gap. Our DFT code has no PAW file of Eu, Gd or Yb with 4f in the core, so VASP calculated these cells. The undoped ones are our DFT code's.", "check_against_measurements": "This method missed its check: for six elements, differences between mean shifts were 0.32 V off, where 0.25 was allowed and predicting no change gives 0.44. That supports a large change's direction, and not its size. The other quantities are unchecked. No measured shift was compared for Ba. No measured shift was compared for Yb.", "limits": "There is no silicon channel, gate metal or fixed charge, and the layer was put at the interface by hand. The potentials have no explicit long-range electrostatics. PET-MAD's energies favour large dipoles more than r²SCAN's do, so it probably exaggerates differences between layers. The slab's free faces can set its gap. The melt's height is fixed by an assumed volume for each oxide, which the added thickness mostly repeats.", "note": "This is one small glass. Its step scatters from glass to glass by 0.6 to 1.2 V, depending on the layer, so only the mean of many is a prediction. A state's shares are of its weight inside VASP's PAW spheres, and another division would give other shares.", "zero_of_the_shifts": "The blank only adds HfO₂ to HfO₂, which should shift nothing, yet its vacuum step lies 0.26 ± 0.05 V from that of the stack with no layer, for an unknown cause. So the zero of these shifts is unsure by about that much, and those from the blank were mostly more negative than the measured ones.", "threshold_shift_of_all_cells_V": {"mean": -0.688, "standard_error": 0.084, "cells": 128, "mean_from_the_stack_with_no_layer": -0.423}, "r2SCAN": {"vacuum_step_hafnia_less_silica_eV": 1.084, "slab_gap_eV": 2.672, "highest_filled_state_shares": {"O": 0.92, "Si": 0.0, "Hf": 0.08, "Yb": 0.0, "Ba": 0.0}, "lowest_empty_state_shares": {"O": 0.49, "Si": 0.5, "Hf": 0.0, "Yb": 0.0, "Ba": 0.0}, "threshold_shift_V": -2.05, "largest_force_left_eV_per_angstrom": 0.222, "dopants": {"Ba": {"effective_coordination_number": 5.05, "oxygen_bond_angstrom": 2.653, "share_of_its_oxygens_on_Si": 1.0, "share_of_its_oxygens_on_Hf": 0.1}, "Yb": {"effective_coordination_number": 5.05, "oxygen_bond_angstrom": 2.2, "share_of_its_oxygens_on_Si": 0.46, "share_of_its_oxygens_on_Hf": 0.58}}, "Si_O_Si_bridges": 41, "oxygens_on_one_Si": 14, "O_O_bonds": 0}, "HSE06_on_that_structure": {"slab_gap_eV": 3.631}, "structure_from_the_learned_potentials": {"cell_angstrom": [10.5, 10.5, 29.0], "elements": "O Si Si Si O O O Si O O O O O O O Si O O Si Si O O Si O O Si O O Si O Si O Si O Si O O O Si O O O O O Si Si O O O Si O O O O Si O O Si O O O O O Si O Si O Si Si Si O O O O Hf O O O Hf Hf O Hf O Hf Hf O O Hf O O O O Hf O O O O Hf Hf O O O Hf O O Hf O O O O Hf O Hf Hf O O Hf Hf Hf O O O O O O O O O Hf O O Hf Hf Hf Hf O O O O Hf O O O O Yb O O O O O Ba O Yb Yb O Yb O Yb Ba Yb O O O", "tags": "0001010110010101001110110111000101111000000100001001010101111010110001011212121111122222121211121222222211212221121212112122121111212212112221111111111111111111111", "positions_angstrom": [[7.743, 0.365, 5.531], [9.655, 6.299, 8.149], [7.18, 1.645, 6.406], [7.725, 4.986, 12.678], [1.966, 5.513, 5.733], [2.353, 3.314, 9.658], [10.245, 7.582, 7.364], [2.142, 9.673, 10.33], [2.069, 0.806, 10.75], [6.762, 8.245, 5.336], [7.498, 1.3, 7.984], [10.449, 2.552, 10.535], [8.402, 5.485, 7.499], [5.612, 0.095, 11.871], [0.429, 5.288, 8.071], [9.213, 2.593, 11.696], [3.124, 0.401, 6.757], [3.268, 7.054, 7.495], [10.275, 7.706, 10.988], [6.243, 4.363, 15.076], [5.454, 7.755, 11.87], [9.973, 4.476, 5.779], [5.235, 6.209, 11.248], [4.72, 9.113, 13.9], [5.882, 6.712, 7.324], [1.658, 4.134, 15.033], [8.117, 10.476, 12.671], [7.347, 10.09, 10.057], [1.796, 0.036, 7.627], [5.55, 1.588, 6.206], [4.544, 6.226, 8.082], [0.718, 8.964, 10.53], [3.195, 3.532, 8.174], [9.656, 6.795, 9.734], [9.248, 9.376, 13.058], [9.867, 2.003, 12.995], [0.293, 9.746, 13.422], [1.057, 1.199, 8.522], [6.973, 10.341, 8.533], [4.412, 6.795, 5.197], [4.245, 4.676, 7.699], [9.366, 8.758, 5.345], [4.045, 2.17, 8.282], [4.143, 5.223, 11.856], [7.913, 9.271, 5.925], [8.308, 4.665, 6.102], [7.144, 5.593, 5.298], [2.264, 9.379, 8.672], [6.742, 5.603, 11.52], [2.872, 6.86, 5.917], [5.365, 10.351, 8.175], [4.838, 6.416, 9.655], [7.734, 9.245, 7.574], [3.353, 9.213, 11.348], [6.051, 6.814, 5.712], [9.033, 8.376, 11.776], [7.751, 3.126, 6.076], [7.2, 0.396, 11.454], [7.743, 1.937, 11.206], [2.6, 0.752, 15.9], [0.644, 6.963, 12.113], [1.903, 3.441, 7.162], [2.092, 2.974, 13.917], [0.908, 4.65, 6.638], [1.796, 5.575, 14.315], [4.732, 9.175, 12.28], [0.64, 10.018, 6.656], [0.274, 8.526, 6.165], [4.538, 0.976, 7.324], [1.325, 1.989, 9.878], [1.712, 7.989, 5.527], [8.923, 4.2, 11.865], [7.394, 4.202, 16.203], [2.027, 5.718, 21.982], [9.737, 2.282, 19.694], [10.0, 2.223, 21.775], [5.735, 2.586, 17.89], [2.028, 9.218, 21.985], [4.131, 2.288, 16.742], [4.682, 5.713, 19.717], [6.045, 4.18, 20.173], [9.864, 5.701, 19.629], [8.246, 9.38, 18.432], [3.494, 9.217, 23.382], [6.158, 0.474, 22.28], [7.273, 2.225, 21.983], [4.746, 5.723, 21.798], [6.158, 7.472, 22.281], [5.863, 0.142, 19.84], [4.789, 0.471, 23.755], [10.318, 7.398, 15.884], [7.604, 3.974, 23.799], [9.813, 9.029, 19.728], [2.811, 1.97, 18.255], [0.679, 3.911, 20.112], [7.271, 9.224, 21.985], [5.914, 7.552, 20.126], [3.494, 2.217, 23.382], [8.75, 2.222, 23.363], [10.043, 7.473, 23.73], [7.602, 0.475, 23.798], [9.999, 5.722, 21.775], [3.493, 5.717, 23.38], [4.745, 9.223, 21.799], [0.654, 7.48, 20.069], [1.441, 0.506, 17.643], [2.346, 7.467, 23.799], [5.172, 0.639, 16.512], [2.346, 3.967, 23.798], [4.789, 7.469, 23.756], [0.914, 0.468, 22.263], [2.582, 3.878, 16.371], [9.133, 9.266, 16.42], [0.914, 3.967, 22.26], [5.59, 8.846, 17.799], [2.345, 0.467, 23.803], [7.123, 3.966, 18.485], [8.75, 5.721, 23.363], [1.748, 3.796, 18.31], [0.708, 5.594, 18.028], [10.044, 3.969, 23.731], [8.615, 7.341, 19.862], [10.041, 0.472, 23.731], [4.789, 3.971, 23.757], [5.946, 5.747, 18.139], [4.746, 2.224, 21.799], [8.06, 1.909, 18.682], [2.527, 7.997, 15.958], [4.556, 9.109, 19.547], [3.454, 7.321, 19.319], [2.028, 2.216, 21.985], [7.16, 7.394, 18.365], [0.913, 7.468, 22.26], [8.75, 9.222, 23.363], [6.693, 0.564, 17.922], [7.273, 5.723, 21.984], [7.651, 7.586, 16.391], [8.687, 4.036, 19.87], [7.604, 7.472, 23.797], [6.158, 3.973, 22.281], [9.999, 9.222, 21.775], [0.322, 9.138, 17.971], [0.255, 0.428, 20.005], [0.324, 2.268, 18.02], [6.786, 7.576, 14.465], [5.022, 3.291, 15.171], [5.714, 5.866, 14.881], [6.858, 3.886, 13.547], [0.025, 0.274, 16.106], [2.983, 9.681, 18.236], [1.498, 4.762, 11.848], [0.105, 3.909, 15.451], [9.249, 5.523, 15.993], [1.196, 7.599, 14.386], [7.732, 0.106, 16.284], [4.03, 9.454, 16.115], [8.267, 6.047, 13.771], [0.718, 1.242, 14.394], [4.545, 2.787, 12.718], [1.812, 7.54, 17.955], [8.52, 5.665, 18.026], [8.614, 8.773, 14.394], [3.32, 4.509, 19.124]]}, "structure_after_r2SCAN": {"cell_angstrom": [10.5, 10.5, 29.0], "elements": "O Si Si Si O O O Si O O O O O O O Si O O Si Si O O Si O O Si O O Si O Si O Si O Si O O O Si O O O O O Si Si O O O Si O O O O Si O O Si O O O O O Si O Si O Si Si Si O O O O Hf O O O Hf Hf O Hf O Hf Hf O O Hf O O O O Hf O O O O Hf Hf O O O Hf O O Hf O O O O Hf O Hf Hf O O Hf Hf Hf O O O O O O O O O Hf O O Hf Hf Hf Hf O O O O Hf O O O O Yb O O O O O Ba O Yb Yb O Yb O Yb Ba Yb O O O", "tags": "0001010110010101001110110111000101111000000100001001010101111010110001011212121111122222121211121222222211212221121212112122121111212212112221111111111111111111111", "positions_angstrom": [[7.743, 0.365, 5.531], [9.655, 6.299, 8.149], [7.18, 1.645, 6.406], [7.428, 4.752, 12.611], [1.966, 5.513, 5.733], [2.318, 3.285, 9.648], [10.245, 7.582, 7.364], [1.978, 9.667, 10.311], [1.933, 0.798, 10.772], [6.762, 8.245, 5.336], [7.498, 1.3, 7.984], [10.298, 2.577, 10.379], [8.402, 5.485, 7.499], [5.338, -0.015, 11.747], [0.429, 5.288, 8.071], [9.004, 2.48, 11.51], [3.124, 0.401, 6.757], [3.268, 7.054, 7.495], [10.076, 7.777, 10.916], [5.81, 4.091, 14.863], [5.252, 7.662, 11.873], [9.973, 4.476, 5.779], [5.022, 6.129, 11.229], [4.404, 8.991, 13.84], [5.882, 6.712, 7.324], [1.173, 3.919, 14.837], [7.726, 10.388, 12.727], [7.225, 9.992, 10.051], [1.796, 0.036, 7.627], [5.55, 1.588, 6.206], [4.544, 6.226, 8.082], [0.511, 9.012, 10.39], [3.195, 3.532, 8.174], [9.547, 6.784, 9.693], [8.9, 9.294, 12.98], [9.642, 1.735, 12.713], [-0.067, 9.645, 13.342], [1.057, 1.199, 8.522], [6.973, 10.341, 8.533], [4.412, 6.795, 5.197], [4.245, 4.676, 7.699], [9.366, 8.758, 5.345], [4.045, 2.17, 8.282], [3.85, 5.179, 11.722], [7.913, 9.271, 5.925], [8.308, 4.665, 6.102], [7.144, 5.593, 5.298], [2.264, 9.379, 8.672], [6.501, 5.48, 11.473], [2.872, 6.86, 5.917], [5.365, 10.351, 8.175], [4.765, 6.436, 9.635], [7.734, 9.245, 7.574], [3.116, 9.1, 11.325], [6.051, 6.814, 5.712], [8.766, 8.41, 11.601], [7.751, 3.126, 6.076], [6.943, 0.318, 11.423], [7.53, 1.815, 11.044], [2.017, 0.571, 15.706], [0.414, 7.033, 12.046], [1.903, 3.441, 7.162], [1.725, 2.876, 13.674], [0.908, 4.65, 6.638], [1.108, 5.412, 14.225], [4.489, 9.08, 12.241], [0.64, 10.018, 6.656], [0.274, 8.526, 6.165], [4.538, 0.976, 7.324], [1.234, 2.0, 9.876], [1.712, 7.989, 5.527], [8.66, 4.055, 11.767], [6.923, 3.915, 16.014], [1.332, 5.438, 21.714], [9.097, 2.014, 19.45], [9.305, 1.942, 21.508], [5.118, 2.352, 17.669], [1.333, 8.938, 21.717], [3.556, 2.069, 16.513], [4.037, 5.463, 19.459], [5.382, 3.929, 19.909], [9.198, 5.421, 19.395], [7.614, 9.158, 18.243], [2.799, 8.937, 23.114], [5.463, 0.194, 22.013], [6.578, 1.945, 21.715], [4.051, 5.443, 21.53], [5.463, 7.192, 22.013], [5.218, -0.137, 19.57], [4.094, 0.191, 23.487], [9.806, 7.125, 15.91], [6.909, 3.694, 23.531], [9.17, 8.758, 19.502], [2.222, 1.746, 18.01], [0.016, 3.642, 19.854], [6.576, 8.943, 21.718], [5.26, 7.276, 19.874], [2.799, 1.936, 23.115], [8.056, 1.942, 23.095], [9.348, 7.192, 23.462], [6.907, 0.195, 23.53], [9.304, 5.441, 21.508], [2.798, 5.437, 23.112], [4.05, 8.942, 21.531], [-0.008, 7.176, 19.793], [0.852, 0.258, 17.476], [1.651, 7.186, 23.531], [4.593, 0.427, 16.284], [1.651, 3.687, 23.53], [4.094, 7.188, 23.488], [0.219, 0.187, 21.996], [2.081, 3.702, 16.185], [8.569, 9.044, 16.296], [0.219, 3.687, 21.993], [4.972, 8.58, 17.56], [1.65, 0.187, 23.536], [6.488, 3.71, 18.273], [8.056, 5.441, 23.095], [1.13, 3.51, 18.098], [0.006, 5.241, 17.723], [9.349, 3.689, 23.463], [7.971, 7.084, 19.615], [9.346, 0.192, 23.463], [4.094, 3.691, 23.489], [5.31, 5.492, 17.877], [4.052, 1.944, 21.532], [7.44, 1.646, 18.425], [1.956, 7.806, 15.754], [3.916, 8.836, 19.319], [2.832, 7.064, 18.989], [1.333, 1.936, 21.717], [6.521, 7.127, 18.142], [0.218, 7.188, 21.993], [8.055, 8.941, 23.095], [6.088, 0.304, 17.69], [6.578, 5.442, 21.716], [7.12, 7.391, 16.217], [8.04, 3.755, 19.635], [6.909, 7.192, 23.53], [5.463, 3.693, 22.014], [9.304, 8.942, 21.508], [-0.28, 8.916, 17.79], [-0.371, 0.165, 19.769], [-0.279, 1.991, 17.808], [6.408, 7.337, 14.298], [4.546, 3.067, 14.951], [5.342, 5.608, 14.568], [6.505, 3.609, 13.358], [-0.55, 0.026, 15.94], [2.384, 9.464, 18.033], [1.22, 4.81, 11.72], [-0.341, 3.436, 15.23], [8.85, 5.187, 15.928], [0.55, 7.465, 14.301], [7.138, -0.185, 16.052], [3.494, 9.213, 15.979], [7.977, 5.76, 13.742], [0.266, 1.16, 14.372], [4.1, 2.612, 12.526], [1.121, 7.25, 17.69], [7.868, 5.416, 17.826], [8.326, 8.458, 14.218], [2.625, 4.286, 18.962]]}, "run_times": ["melt and quench of 2 cells with the learned potential PET-MAD, 64 runs (163 atoms): 3,443 to 9,035 s each on 4 vCPUs (AMD EPYC, Intel Xeon).", "r²SCAN relaxation in VASP, 128 runs (163 atoms): 1,469 to 5,126 s each on 16 vCPUs (AMD EPYC, Intel Xeon).", "HSE06 single point in VASP, 4 runs (163 atoms): 1,320 to 2,649 s each on 16 vCPUs (AMD EPYC, Intel Xeon)."]}